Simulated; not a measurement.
{"material": "amorphous Si₅₆Ge₄₄ oxide", "nominal_atomic_percent": {"Ge": 14.67, "O": 66.67, "Si": 18.67}, "how_its_cells_were_made": "The learned potential PET-MAD-S 1.6 cooled 6 melts of about 102 atoms (starting temperature 4000 to 4400 K) at 87 to 97 K/ps, with its pressure corrected to DFT's, to 45% of their starting temperature, and then to 300 K in a few ps. VASP, in r²SCAN+rVV10 without spin, then relaxed each glass's atoms and volume at 0 K. Springs kept the hot anions from pairing. So fast a quench leaves more disorder than a real glass has, and the composition may really crystallise or unmix.", "cells": 6, "density": {"method": "The volume that VASP's r²SCAN+rVV10 gave after the learned potential's quench.", "known_error": "It was 4% from the measured density (root mean square) in 45 oxide glasses and dense films.", "caution": "Some of these results are doubtful; see the notes after them.", "g_per_cm3": 2.86, "notes_on_the_results": {"caution": ["In cell 6, 12% of the volume lies over 2.2 Å from any atom, where another cell of this glass has 4%. Such holes can put the density, the conductivity and the dielectric constants far under a dense film's."]}}, "thermal_conductivity": {"method": "Calculated by the harmonic theory of Allen and Feldman, in r²SCAN+rVV10 without spin, by our plane-wave PAW DFT code. That relaxed each cell's atoms again at its volume, to 0.003 eV/Å, and found its force constants by perturbation theory, at 500 eV and Γ. They were interpolated to 4×4×4 wavevectors, with the long-ranged forces of the Born charges. A mode's diffusivity sums its couplings to the others by the heat flux, and we gave that sum's delta function a Gaussian's standard deviation of 1.3 meV, which is four spacings of the lower half of the modes. The modes have Bose–Einstein statistics, and the structure is frozen at every temperature. Anharmonicity, the long free paths of sound waves, any electrons' heat and a film's interfaces are left out.", "known_error": "It usually reads low, and it failed its check on films. For about 55 bulk oxide glasses at room temperature, it gave a median 0.8 of the measured value, and 0.65 to 1.1 for eight in ten. About a quarter of those were measured as diffusivities, which we multiplied by our own heat capacities. For 19 oxide and nitride films the median was 0.8 too, but that range was 0.5 to 1.6, and it predicted the changes between one laboratory's films no better than assuming none. In–Zn and In–Ga–Zn oxides read 0.45 to 0.75, and no oxide of Hf or Zr could be checked. Other temperatures are nearly unchecked, and the cold values can be much lower still, as Si₃N₄'s was at 100 K.", "numerical_tests": "In tests on three to fourteen oxide cells each, other k-points, a higher cutoff or HSE06 moved the value at 300 K by under 2%. Twice the atoms moved Al₂O₃'s by 2%, and SiO₂'s by −1 ± 8%. VASP's force constants, with our own sum, agreed within 3% in two cells.", "cautions": ["Some of these results are doubtful; see the notes after them."], "at_300_k_w_per_m_k": 0.696, "its_standard_error_over_the_cells": 0.02, "by_cell_at_300_k_w_per_m_k": {"1": 0.69, "2": 0.742, "3": 0.67, "4": 0.749, "5": 0.718, "6": 0.609}, "thermal_diffusivity_at_300_k_mm2_per_s": 0.406, "by_temperature_w_per_m_k": {"100 K": 0.418, "150 K": 0.537, "200 K": 0.61, "250 K": 0.66, "300 K": 0.696, "400 K": 0.746, "500 K": 0.778, "600 K": 0.799}, "notes_on_the_results": {"cautions": ["In cell 3, some interpolated modes away from Γ are imaginary, and are left out."]}}, "minimum_thermal_conductivity": {"method": "Cahill and Pohl's formula, for comparison, with the speeds of sound from Voigt's averages of VASP's r²SCAN+rVV10 elastic constants. For those a learned potential proposed how the ions follow a strain.", "known_error": "For about 75 oxides and nitrides, the value at 300 K was a median 1.0 times the measured one, and 0.7 to 1.6 for eight in ten. Such cells' Young's moduli average about a fifth under the measured ones, so the speeds are probably a tenth low.", "longitudinal_and_transverse_speeds_km_per_s": [4.7, 2.82], "at_300_k_w_per_m_k": 0.85, "at_high_temperature_w_per_m_k": 0.93}, "thermodynamics": {"method": "Our harmonic sums over the same r²SCAN+rVV10 modes of our DFT code, at constant volume.", "known_error": "They weren't checked against measurements. They leave out anharmonicity, expansion, the glass transition and the configurational entropy.", "heat_capacity_j_per_g_k": {"100 K": 0.24, "150 K": 0.358, "200 K": 0.453, "250 K": 0.533, "300 K": 0.598, "400 K": 0.696, "500 K": 0.761, "600 K": 0.805}, "vibrational_entropy_at_300_k_j_per_k_and_mole_of_atoms": 16.5, "zero_point_energy_mev_per_atom": 93.6}, "vibrations": {"method": "Our sums over the same harmonic r²SCAN+rVV10 modes and Allen–Feldman diffusivities of our DFT code, with the cells pooled. A participation ratio is 1 where all atoms share a mode's energy equally.", "known_error": "They weren't checked against measurements. In four cells of various glasses, VASP's wavenumbers agreed within about 5 cm⁻¹ (root mean square). So small a cell describes the lowest band poorly, and overstates a localised mode's participation ratio.", "columns": ["per cent of the modes", "their mean diffusivity in mm²/s", "per cent of the conductivity at 300 K", "their mean participation ratio at Γ", "per cent of the infrared intensity at Γ, by the Born charges of every cell"], "by_wavenumber_per_cm": {"0 to 100": [8.4, 0.818, 26.3, 0.43, 0.1], "100 to 200": [13.5, 0.65, 32.5, 0.46, 0.7], "200 to 300": [14.6, 0.419, 21.1, 0.44, 4.0], "300 to 400": [12.2, 0.261, 9.9, 0.4, 5.1], "400 to 500": [8.7, 0.166, 3.9, 0.31, 5.9], "500 to 600": [6.1, 0.13, 1.8, 0.22, 3.6], "600 to 700": [7.4, 0.111, 1.5, 0.2, 4.6], "700 to 800": [5.3, 0.085, 0.7, 0.16, 4.6], "800 to 900": [4.9, 0.073, 0.4, 0.09, 11.9], "900 to 1000": [6.2, 0.113, 0.6, 0.12, 24.0], "1000 to 1100": [7.2, 0.205, 0.9, 0.18, 25.6], "1100 to 1200": [4.4, 0.211, 0.5, 0.12, 8.0], "1200 to 1300": [0.8, 0.093, 0.0, 0.03, 1.9]}}, "dielectric_response": {"method": "Perturbation theory in r²SCAN+rVV10 by our DFT code, on a shifted 2×2×2 mesh, with the ions' part from the harmonic modes at Γ. One soft mode can dominate that part in a cell, so these are medians over every cell.", "known_error": "These weren't themselves checked against measurements. In 356 oxide cells both constants were a median 2% above those of a method in VASP, whose static constant erred by about 25% against measured oxides. That one was 1.6 to 1.8 times too high for five of nine films with much La or Zr, and only 0.4 to 0.6 of the four highest measured constants, those of Nb₂O₅, SrTa₂O₆, LaLuO₃ and a bismuth borate.", "electronic_dielectric_constant": 2.36, "static_dielectric_constant": 4.49, "mean_born_charges_e": {"Ge": 3.21, "O": -1.62, "Si": 3.28}}, "run_times": ["r²SCAN+rVV10 relaxation, perturbation theory with a field and Allen–Feldman sums in our DFT code, 6 runs (102 atoms): 542 to 1,219 s each on 16 vCPUs (AMD EPYC)."]}